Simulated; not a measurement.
{"formula": "Tb5Ga3", "space_group": "I4/mcm", "property": "plasma frequency and Fermi velocity", "method": {"name": "r²SCAN", "program": "Our DFT code and BoltzTraP2 26.3.1", "known_error": "In our tests on 28 metals, its plasma frequencies missed the measured ones by 13% in the median and were mostly too high, most of all in the magnets Fe and FeSn, at 1.7 and 2.6 times the measured."}, "notes": ["BoltzTraP2 interpolated the bands from 851 irreducible k-points. The sums over the Fermi surface are at 300 K, without spin–orbit coupling. The plasma frequency is Drude's, unscreened. All electrons are taken to have one mean free path λ, which isn't calculated. Correlations that make electrons heavier are left out.", "These are the figures of the magnetic order that is given, and can change much with that order.", "The remaining notes are on the crystal's structure and ground state.", "Tb is calculated as trivalent, with its 4f electrons held in the core, so their moment and levels are left out. Its PAW file is pslibrary's, regenerated with an added f projector that was set by agreement with VASP."], "caution": "The crystal's structure or ground state is in some doubt; see the notes after the results.", "values": {"plasma_frequency_eV": 1.77, "rms_fermi_velocity_1e5_m_per_s": 2.04, "resistivity_times_mean_free_path_1e-16_ohm_m2": 35.2, "lowest_plasma_frequency_eV": 1.25, "highest_plasma_frequency_eV": 1.98, "resistivity_times_mean_free_path_along_best_axis_1e-16_ohm_m2": 28.8, "resistivity_times_mean_free_path_along_worst_axis_1e-16_ohm_m2": 64.1, "spin_polarisation_of_current_percent": -19}, "structure": {"cell": {"a": 7.637, "c": 14.173}, "sites": [["Tb", "4c", 0, 0, 0], ["Tb", "16l", 0.1712, 0.6712, 0.1471], ["Ga", "4a", 0, 0, 0.25], ["Ga", "8h", 0.3797, 0.8797, 0]], "relaxed_in": "r²SCAN", "starting_structure": "a calculated one from the Materials Project"}, "ground_state": {"method": "r²SCAN", "program": "our DFT code", "energy_above_hull_meV_per_atom": 14, "magnetic_order_without_4f_moments": "ferromagnetic", "kind_of_order_is_decided_in_this_method": false}, "notes_on_the_results": {"notes": ["The plasma frequency is 1.98 eV in the ab plane and 1.25 along c, with a root mean square of 1.77.", "The resistivity times λ is 28.8 × 10⁻¹⁶ Ω m² in the ab plane and 64.1 along c, with a harmonic mean of 35.2.", "The mean plasma frequency is 1.12 eV for the majority spin and 1.36 eV for the minority spin, which add in squares. In these sums the two spins have 0.32 and 0.42 states per eV and atom, with root-mean-square velocities of 1.98 and 2.09 × 10⁵ m/s. With one relaxation time, the current's spin polarisation is 19%, in favour of the minority spin.", "The remaining notes are on the crystal's structure and ground state.", "The magnetic order is undecided, since the lowest states are too close to rank with confidence. DFT often gives a metal weak moments, outside its 4f shells, that the real one lacks, so this one's may not be real.", "Its lanthanide's own metal may have a lower magnetic order or stacking than we have counted, which could raise the energy above the hull slightly."]}, "run_times": {"this_property": ["Our DFT code, r²SCAN single point with band energies, 10 runs (16 atoms, 245 k-points, spin-polarised): from 49 s (bands at 27 k-points) to 3.1 min (bands at 425 k-points) on 16 vCPUs (AMD EPYC), summing to 18 min.", "BoltzTraP2, band interpolation and Boltzmann transport, 5 runs (16 atoms): from 3 s (23 bands, 66 irreducible k-points) to 11 s (24 bands, 851 irreducible k-points) on 4 vCPUs (AMD EPYC), summing to 30 s.", "Together these used 4.8 vCPU-hours."]}}